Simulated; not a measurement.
{"formula": "Rb4IO5", "space_group": "I4", "property": "refractive index and optical absorption", "method": {"name": "r²SCAN by independent particles, moved to HSE06's gap, without excitons, local fields, phonons or spin–orbit coupling", "program": "dft", "known_error": "We have no test on magnets, and in our tests on 54 other crystals with direct gaps over 1.2 eV, it missed the refractive index measured below the gap by 3% on average."}, "notes": ["In a magnet one shift for all transitions is crude, and those within an ion's own shell, which colour many such crystals, are missing. If p, d or f levels of I form a band edge, spin–orbit coupling mixes them, which can brighten a weak or forbidden transition, though not one that parity forbids.", "The onsets share the error of HSE06's gap. We have no test on such magnets, and in our tests on 44 magnetic insulators of 3d metals HSE06 missed the measured gap by 0.7 eV on average.", "The remaining notes are on the crystal's structure and ground state.", "r²SCAN can choose the wrong magnetic order, or give one to a crystal that really has none."], "caution": "Some of these results are doubtful; see the notes after them.", "values": {"refractive_index_at_long_wavelengths": 1.77, "electronic_permittivity": 3.13, "refractive_index_at_589_nm": 1.73, "refractive_index_at_589_nm_by_polarisation": {"across c": 1.76, "along c": 1.67}, "birefringence_at_long_wavelengths": 0.154, "birefringence_at_589_nm": 0.104, "abbe_number": null, "onset_of_direct_absorption_at_1_per_μm_eV": 1.88, "onset_above_band_gap_eV": 0.13, "onset_of_direct_absorption_at_10_per_μm_eV": 3.33, "direct_absorption_at_589_nm_per_μm": 0, "efficiency_of_an_ideal_solar_cell_0.5_μm_thick_by_direct_absorption_percent": 7.2}, "structure": {"cell": {"a": 8.378, "c": 5.81}, "sites": [["Rb", "8c", 0.089, 0.2976, 0], ["I", "2a", 0, 0, 0.4857], ["O", "2a", 0, 0, 0.1692], ["O", "8c", 0.0744, 0.2212, 0.5059]], "relaxed_in": "r²SCAN", "starting_structure": "a calculated one from the Alexandria database"}, "ground_state": {"method": "r²SCAN", "program": "dft", "energy_above_hull_meV_per_atom": 63, "magnetic_order": "antiferromagnetic", "kind_of_order_is_decided_in_this_method": false}, "notes_on_the_results": {"notes": ["Every transition is moved up by 0.82 eV, which makes the least direct gap 1.88 eV, as in HSE06. The band gap in HSE06 is 1.74 eV, and without phonons nothing is absorbed between the two.", "The transition across r²SCAN's least direct gap is weak: its Kane energy 2|p|²/m is 0.11 eV, as a mean over polarisations (0.16 across c and 0.00 along c). No transition at that point up to 3.0 eV higher has a mean Kane energy of 1 eV.", "The polarisations' onsets lie close together: their spread, from where one reaches 1 per μm to where all do, is 0.03 eV.", "Up to 9 eV, the mean ε₂, smoothed by 0.1 eV, has peaks of 1.3 at 3.4 eV, 1.4 at 4.9 eV, 1.8 at 6.5 eV and 4.0 at 7.8 eV.", "The mean index doesn't rise from 656 nm to 486, where it is 2.06 and 1.83, so it has no Abbe number.", "Sunlight (AM1.5G) offers 21.3 mA/cm² above the band gap of 1.74 eV, of which a film 500 nm thick on a mirror, with no reflection at its front, absorbs 5.5 by direct transitions. With only the radiative loss of a perfect absorber with that gap, a film's efficiency would be 7.2%.", "The order of its spins splits polarisations that the given structure makes alike, so the spread of the onsets is unsure, and the birefringence may owe something to that order.", "The remaining notes are on the crystal's structure and ground state.", "The magnetic order is undecided, since the lowest states are too close to rank with confidence.", "The gap depends on the order: in r²SCAN and on the same k-points, another state, with a net moment of 1.0 μB per formula unit, has a gap that is 0.29 eV narrower.", "Where a spin is spread over several atoms, as here, the gap in r²SCAN was typically about half of HSE06's in our tests."]}, "run_times": {"this_property": ["HSE06 single point with band energies (20 atoms, 24 k-points, bands at 4 k-points, spin-polarised): 63 s on 16 vCPUs (Intel Xeon).", "r²SCAN single point with independent-particle optics (20 atoms, 128 k-points, 64-point k-mesh for the optics, 161 bands, k·p interpolation between the k-points, spin-polarised): 45 s on 16 vCPUs (AMD EPYC).", "r²SCAN single point with independent-particle optics (20 atoms, 128 k-points, 1 k-point for the optics, 29 empty bands, spin-polarised): 55 s on 16 vCPUs (AMD EPYC).", "Together these used 43 vCPU-minutes."]}}